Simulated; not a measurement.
{"formula": "YRu4Sn6", "space_group": "I-42m", "property": "vacancy", "of": {"defect": "Ru vacancy", "charge": 0}, "method": {"name": "r²SCAN supercell, relaxed in a fixed cell", "program": "dft", "known_error": "In 25 pure metals the vacancy's energy was 0.3 eV from the measured one on average and up to 1.1 eV off; no alloy or metallic compound was checked, and of magnetic compounds only two oxides, whose O vacancies were 0.3 and 0.9 eV too high."}, "notes": ["It is in a supercell of 55 atoms that repeats every 9.8 Å.", "In the compound the chemical potential of Ru is at most its element's, and wherever it is lower, the vacancy costs less by as much.", "The values leave out spin–orbit coupling."], "structure": {"cell": {"a": 6.865, "c": 9.802}, "sites": [["Y", "2a", 0, 0, 0], ["Ru", "8i", 0.1743, 0.1743, 0.4227], ["Sn", "4c", 0, 0.5, 0], ["Sn", "8i", 0.1743, 0.1743, 0.7063]], "relaxed_in": "r²SCAN", "starting_structure": "a calculated one from the Materials Project"}, "values": {"formation_energy_with_its_atom_put_in_its_element_eV": 0.6, "the_same_with_no_atom_moved_eV": 0.97, "element_as": "hcp Ru (space group P6_3/mmc)", "change_of_net_moment_muB": 0.0}, "ground_state": {"method": "r²SCAN", "program": "dft", "energy_above_hull_meV_per_atom": 0, "magnetic_order": "none"}, "notes_on_the_results": {"notes": ["Relaxing moves the nearest atoms: 6 Sn by between 0.07 Å inwards and 0.07 Å outwards; 2 Ru by 0.08 Å inwards.", "A learned potential (PET-OMat) gave DFT its first guess, and found no other low minimum by pushing the atoms around this vacancy."]}, "run_times": {"this_property": ["The learned potential PET-OMat, relaxations of a supercell with a vacancy (54 atoms, 1 defect position): 25 s on 16 vCPUs (AMD EPYC).", "r²SCAN relaxation in a fixed cell, 2 runs (3×3×3 k-mesh, 5 steps): 2.3 min (54 atoms) and 2.8 min (55 atoms) on 16 vCPUs (Intel Xeon).", "r²SCAN single point, 5 runs: from 71 s (54 atoms, 3×3×3 k-mesh) to 7.2 min (54 atoms, 160 k-points) on 16 vCPUs (Intel Xeon), summing to 18 min.", "r²SCAN single point (11 atoms, 135 k-points): 28 s on 4 vCPUs (Intel Xeon).", "Together these used 6.3 vCPU-hours.", "Its runs, timed or not, include those on the perfect crystal, but not any shared ones behind its element's energy."]}}